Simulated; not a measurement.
{"formula": "V2Rh3Cu", "space_group": "P2/m", "property": "magnetic ground state among collinear orders", "method": {"name": "r²SCAN", "program": "dft", "known_error": "On metals of V to Ni other than oxides and halides in our tests, it told rightly whether a magnet has a net moment or is an antiferromagnet in 82 of 96, made strong magnets' net moments 14% too large on average, and gave moments to 13 of 22 that have no magnetic order. Its competing phases and elements may have used any of our builds. Put on one zero, their energies agreed within 0.13 meV per atom in nine of ten, but about one magnetic run in fifty ended in another state."}, "notes": ["The moments are spins alone, and a site's is that within a sphere whose radius is about 0.4 of its atom's shortest bond.", "A label such as Rh1 counts that element's sites, in the structure's order.", "Plain r²SCAN's moments in the antiferromagnetic metals that we tested were about right where the measured ones are large, but 1 to 2 μB too high where those are about 2 μB or less. Plain r²SCAN also gives moments, small or large, to many metals that have no magnetic order."], "caution": "Some of these results are doubtful; see the notes after them.", "structure": {"cell": {"a": 4.433, "b": 2.785, "c": 6.545, "beta": 98.06}, "sites": [["V", "2m", 0.199, 0, 0.3178], ["Rh", "1b", 0, 0.5, 0], ["Rh", "2n", 0.3001, 0.5, 0.6469], ["Cu", "1d", 0.5, 0, 0]], "relaxed_in": "r²SCAN", "starting_structure": "a calculated one from the Alexandria database"}, "values": {"magnetic_order": "antiferromagnetic", "kind_of_order_is_decided_in_this_method": true, "net_moment_μB_per_formula_unit": 0.0, "site_moments_μB": {"V": [0.89, -0.89], "Rh1": [0.07, -0.07]}, "list_of_orders": [{"order": "the ground state's order (spins opposed in none of the V–V pairs at 2.79 Å, all at 3.15 Å, all at 3.33 Å and none at 4.28 Å)", "energy_meV_per_magnetic_atom": -9.2}, {"order": "spins opposed in none of the V–V pairs at 2.79 Å, none at 3.15 Å, all at 3.33 Å and all at 4.28 Å (0.7 μB on V)", "energy_meV_per_magnetic_atom": -6.5}, {"order": "spins opposed in none of the V–V pairs at 2.79 Å, all at 3.15 Å, all at 3.33 Å and all at 4.28 Å", "energy_meV_per_magnetic_atom": -4.6}, {"order": "spins opposed in none of the V–V pairs at 2.79 Å, none at 3.15 Å, all at 3.33 Å and none at 4.28 Å", "energy_meV_per_magnetic_atom": -4.6}, {"order": "parallel spins (0.7 μB on V)", "energy_meV_per_magnetic_atom": 0}]}, "ground_state": {"method": "r²SCAN", "program": "dft", "energy_above_hull_meV_per_atom": 80}, "notes_on_the_results": {"notes": ["By their coarse meshes of k-points, the list's energies can be several meV off.", "Spins are parallel out to 2.78 Å, and opposed in all of the V–V pairs at 3.16 Å and in all at 3.32 Å. The spins form (001) layers 2.4 to 4.1 Å apart, two up and two down.", "This is the lowest state found from 18 collinear starts. The list's distances and energies, per V, are from rougher runs with fewer k-points, on the structure relaxed from parallel spins. With the two compared states relaxed and with the full k-points, this state lies 9.6 meV per V below parallel spins. The list leaves out further states, from +0.1 up."]}}